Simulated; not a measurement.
{"formula": "C20H22N2O", "space_group": "P1", "property": "electric field gradients and quadrupole couplings", "method": {"name": "r²SCAN+rVV10", "program": "dft", "known_error": "In our tests on 74 crystals, 83 quadrupole couplings of various elements lay typically 10% from the measured ones, and within 25% four times in five, though small ones can be far off."}, "notes": ["The gradients are for atoms at rest. Vzz is the tensor's principal value of largest size. A coupling is the size of eQVzz/h, for the isotope's tabulated quadrupole moment Q (Stone, IAEA, INDC(NDS)-0833, 2021). A site's number counts its element's sites in the structure's order.", "Our tests had no ²H, and no ¹⁴N in a molecule. Where water or a CH₃, NH₃ or NH₄ group turns, a measured coupling is an average, and can be far smaller.", "The remaining notes are on the crystal's structure and ground state.", "In a crystal of molecules, the gap in r²SCAN+rVV10 was typically 35 to 45% narrower than by G₀W₀ in our tests."], "caution": "Some of these results are doubtful; see the notes after them.", "structure": {"cell": {"a": 5.823, "b": 6.422, "c": 11.841, "alpha": 80.54, "beta": 80.07, "gamma": 69.21}, "sites": [["C", "1a", 0, 0, 0], ["C", "1a", 0.0271, 0.4253, 0.3346], ["C", "1a", 0.0981, 0.2697, 0.4297], ["C", "1a", 0.1302, 0.7636, 0.7685], ["C", "1a", 0.1901, 0.5872, 0.7017], ["C", "1a", 0.2745, 0.9019, 0.7467], ["C", "1a", 0.3936, 0.5465, 0.6172], ["C", "1a", 0.4777, 0.862, 0.6616], ["C", "1a", 0.5395, 0.683, 0.5972], ["C", "1a", 0.541, 0.3498, 0.9655], ["C", "1a", 0.5976, 0.8314, 0.2183], ["C", "1a", 0.6831, 0.1975, 0.8733], ["C", "1a", 0.707, 0.2795, 0.3218], ["C", "1a", 0.7106, 0.3707, 0.042], ["C", "1a", 0.7567, 0.605, 0.1772], ["C", "1a", 0.78, 0.1221, 0.4159], ["C", "1a", 0.8306, 0.4315, 0.2798], ["C", "1a", 0.9359, 0.2053, 0.0504], ["C", "1a", 0.9223, 0.7891, 0.8671], ["C", "1a", 0.9755, 0.1163, 0.4706], ["H", "1a", 0.0569, 0.2046, 0.1103], ["H", "1a", 0.0771, 0.4797, 0.7169], ["H", "1a", 0.1256, 0.5427, 0.3019], ["H", "1a", 0.2515, 0.2659, 0.4712], ["H", "1a", 0.2302, 0.0394, 0.7981], ["H", "1a", 0.4413, 0.4075, 0.5667], ["H", "1a", 0.43, 0.8193, 0.273], ["H", "1a", 0.4035, 0.2835, 0.0192], ["H", "1a", 0.4374, 0.5153, 0.926], ["H", "1a", 0.457, 0.6668, 0.0825], ["H", "1a", 0.5444, 0.9569, 0.1447], ["H", "1a", 0.5894, 0.9703, 0.6466], ["H", "1a", 0.5563, 0.2812, 0.2788], ["H", "1a", 0.5547, 0.156, 0.8313], ["H", "1a", 0.6996, 0.6481, 0.532], ["H", "1a", 0.7026, 0.886, 0.2678], ["H", "1a", 0.6839, 0.0027, 0.4459], ["H", "1a", 0.7835, 0.2848, 0.8063], ["H", "1a", 0.7569, 0.7838, 0.8374], ["H", "1a", 0.9277, 0.6221, 0.1272], ["H", "1a", 0.98, 0.6443, 0.9316], ["H", "1a", 1.034, -0.0073, 0.5435], ["O", "1a", 0.179, 0.8305, 0.0258], ["N", "1a", 0.6204, 0.5482, 0.1021], ["N", "1a", 0.8533, 0.9898, 0.9234]], "relaxed_in": "r²SCAN+rVV10", "starting_structure": "a measured one from the Crystallography Open Database"}, "values": {"sites": {"C1": {"Vzz_1e21_V_per_m2": 3.19, "asymmetry": 0.71}, "C2": {"Vzz_1e21_V_per_m2": 2.65, "asymmetry": 0.2}, "C3": {"Vzz_1e21_V_per_m2": 2.98, "asymmetry": 0.15}, "C4": {"Vzz_1e21_V_per_m2": 2.97, "asymmetry": 0.3}, "C5": {"Vzz_1e21_V_per_m2": 2.6, "asymmetry": 0.23}, "C6": {"Vzz_1e21_V_per_m2": 2.66, "asymmetry": 0.15}, "C7": {"Vzz_1e21_V_per_m2": 3.11, "asymmetry": 0.1}, "C8": {"Vzz_1e21_V_per_m2": 2.92, "asymmetry": 0.2}, "C9": {"Vzz_1e21_V_per_m2": 2.91, "asymmetry": 0.1}, "C10": {"Vzz_1e21_V_per_m2": -0.88, "asymmetry": 0.77}, "C11": {"Vzz_1e21_V_per_m2": 0.98, "asymmetry": 0.19}, "C12": {"Vzz_1e21_V_per_m2": 2.65, "asymmetry": 0.23}, "C13": {"Vzz_1e21_V_per_m2": 2.83, "asymmetry": 0.06}, "C14": {"Vzz_1e21_V_per_m2": 3.29, "asymmetry": 0.82}, "C15": {"Vzz_1e21_V_per_m2": 2.57, "asymmetry": 0.37}, "C16": {"Vzz_1e21_V_per_m2": 2.93, "asymmetry": 0.17}, "C17": {"Vzz_1e21_V_per_m2": 2.91, "asymmetry": 0.34}, "C18": {"Vzz_1e21_V_per_m2": 0.47, "asymmetry": 0.11}, "C19": {"Vzz_1e21_V_per_m2": 2.63, "asymmetry": 0.52}, "C20": {"Vzz_1e21_V_per_m2": 2.94, "asymmetry": 0.1}, "H1": {"Vzz_1e21_V_per_m2": 2.97, "asymmetry": 0.11, "isotope": "2H", "quadrupole_coupling_size_MHz": 0.205, "highest_NQR_line_MHz": 0.16}, "H2": {"Vzz_1e21_V_per_m2": 2.86, "asymmetry": 0.07, "isotope": "2H", "quadrupole_coupling_size_MHz": 0.198, "highest_NQR_line_MHz": 0.152}, "H3": {"Vzz_1e21_V_per_m2": 2.83, "asymmetry": 0.07, "isotope": "2H", "quadrupole_coupling_size_MHz": 0.196, "highest_NQR_line_MHz": 0.15}, "H4": {"Vzz_1e21_V_per_m2": 2.93, "asymmetry": 0.05, "isotope": "2H", "quadrupole_coupling_size_MHz": 0.202, "highest_NQR_line_MHz": 0.155}, "H5": {"Vzz_1e21_V_per_m2": 2.88, "asymmetry": 0.07, "isotope": "2H", "quadrupole_coupling_size_MHz": 0.199, "highest_NQR_line_MHz": 0.153}, "H6": {"Vzz_1e21_V_per_m2": 2.9, "asymmetry": 0.05, "isotope": "2H", "quadrupole_coupling_size_MHz": 0.201, "highest_NQR_line_MHz": 0.153}, "H7": {"Vzz_1e21_V_per_m2": 2.77, "asymmetry": 0.03, "isotope": "2H", "quadrupole_coupling_size_MHz": 0.191, "highest_NQR_line_MHz": 0.145}, "H8": {"Vzz_1e21_V_per_m2": 2.7, "asymmetry": 0.03, "isotope": "2H", "quadrupole_coupling_size_MHz": 0.187, "highest_NQR_line_MHz": 0.141}, "H9": {"Vzz_1e21_V_per_m2": 2.68, "asymmetry": 0.04, "isotope": "2H", "quadrupole_coupling_size_MHz": 0.185, "highest_NQR_line_MHz": 0.141}, "H10": {"Vzz_1e21_V_per_m2": 2.94, "asymmetry": 0.24, "isotope": "2H", "quadrupole_coupling_size_MHz": 0.203, "highest_NQR_line_MHz": 0.164}, "H11": {"Vzz_1e21_V_per_m2": 2.81, "asymmetry": 0.03, "isotope": "2H", "quadrupole_coupling_size_MHz": 0.194, "highest_NQR_line_MHz": 0.147}, "H12": {"Vzz_1e21_V_per_m2": 2.86, "asymmetry": 0.06, "isotope": "2H", "quadrupole_coupling_size_MHz": 0.198, "highest_NQR_line_MHz": 0.151}, "H13": {"Vzz_1e21_V_per_m2": 2.87, "asymmetry": 0.05, "isotope": "2H", "quadrupole_coupling_size_MHz": 0.198, "highest_NQR_line_MHz": 0.151}, "H14": {"Vzz_1e21_V_per_m2": 2.75, "asymmetry": 0.06, "isotope": "2H", "quadrupole_coupling_size_MHz": 0.19, "highest_NQR_line_MHz": 0.145}, "H15": {"Vzz_1e21_V_per_m2": 2.86, "asymmetry": 0.06, "isotope": "2H", "quadrupole_coupling_size_MHz": 0.198, "highest_NQR_line_MHz": 0.151}, "H16": {"Vzz_1e21_V_per_m2": 2.84, "asymmetry": 0.04, "isotope": "2H", "quadrupole_coupling_size_MHz": 0.196, "highest_NQR_line_MHz": 0.149}, "H17": {"Vzz_1e21_V_per_m2": 2.88, "asymmetry": 0.06, "isotope": "2H", "quadrupole_coupling_size_MHz": 0.199, "highest_NQR_line_MHz": 0.152}, "H18": {"Vzz_1e21_V_per_m2": 2.62, "asymmetry": 0.06, "isotope": "2H", "quadrupole_coupling_size_MHz": 0.181, "highest_NQR_line_MHz": 0.138}, "H19": {"Vzz_1e21_V_per_m2": 2.67, "asymmetry": 0.08, "isotope": "2H", "quadrupole_coupling_size_MHz": 0.184, "highest_NQR_line_MHz": 0.142}, "H20": {"Vzz_1e21_V_per_m2": 2.49, "asymmetry": 0.06, "isotope": "2H", "quadrupole_coupling_size_MHz": 0.172, "highest_NQR_line_MHz": 0.132}, "H21": {"Vzz_1e21_V_per_m2": 2.68, "asymmetry": 0.08, "isotope": "2H", "quadrupole_coupling_size_MHz": 0.185, "highest_NQR_line_MHz": 0.142}, "H22": {"Vzz_1e21_V_per_m2": 2.86, "asymmetry": 0.06, "isotope": "2H", "quadrupole_coupling_size_MHz": 0.198, "highest_NQR_line_MHz": 0.152}, "O": {"Vzz_1e21_V_per_m2": -14.0, "asymmetry": 0.58, "isotope": "17O", "quadrupole_coupling_size_MHz": 8.64, "highest_NQR_line_MHz": 2.45}, "N1": {"Vzz_1e21_V_per_m2": -7.34, "asymmetry": 0.43, "Vzz_axis": "at 86° to the line to its nearest atom, an H", "isotope": "14N", "quadrupole_coupling_size_MHz": 3.63, "highest_NQR_line_MHz": 3.11}, "N2": {"Vzz_1e21_V_per_m2": -10.0, "asymmetry": 0.11, "Vzz_axis": "at 82° to its shortest bond (to C)", "isotope": "14N", "quadrupole_coupling_size_MHz": 4.94, "highest_NQR_line_MHz": 3.84}}}, "ground_state": {"method": "r²SCAN+rVV10", "program": "dft", "energy_above_hull_meV_per_atom": 141, "magnetic_order": "none"}, "notes_on_the_results": {"notes": ["By Löwdin's projections, N1's p orbital along the axis of Vzz holds 1.61 electrons, and the two across it 1.23 each on average; N2's p orbital along the axis of Vzz holds 1.63 electrons, and the two across it 1.16 each on average. These counts move charge from anions to cations, so they compare only between sites with like neighbours, and to about 0.03 electron. In our tests such counts followed large changes of a gradient, but not always those of about 10%.", "Where the asymmetry is near 1, Vzz's sign and axis say little.", "The remaining notes are on the crystal's structure and ground state.", "Its volume ends 7% smaller than in the measured structure from which it began. The calculation leaves out thermal and zero-point expansion."]}, "run_times": {"this_property": ["r²SCAN+rVV10 single point with electric field gradients (45 atoms, 112 k-points): 31 s on 16 vCPUs (AMD EPYC).", "r²SCAN+rVV10 single point (45 atoms, 112 k-points): 38 s on 16 vCPUs (AMD EPYC).", "Together these used 18 vCPU-minutes."]}}